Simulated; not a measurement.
{"title": "HCl splitting its H–Cl bond, from starts over HfF₅ and O, on amorphous HfO₂ with 6.7 F per nm², at site 1", "sort": "a cation's further halogenation", "process": "chemical etching, by neutral molecules or atoms in a vacuum, with no ions, light or solvent", "equation": "*HfF₅ + HCl(g) → *HfF₅–Cl + H (on 1 O)", "notation": "A star marks an atom that is bound to the rest of the solid, a dot a dangling bond, and (g) one molecule or atom in the gas. A cation is written with every halogen that touches it, shared ones included, and without its other anions, so that isn't its valence.", "surface": "amorphous HfO₂ with 6.7 F per nm². The values are those of this slab's site 1 alone, and a glass's other sites can differ widely, even with the same formula.", "molecules": ["HCl, hydrogen chloride"], "series": [{"series": "A molecule parts over two of the surface's atoms (the proton's relay: none; the surface: amorphous HfO₂ with 6.7 F per nm²; the site: 1; the cation's halogens: F₅; the atoms to which its halves are drawn: Hf and O)", "what_changes": "the etchant", "here": "HCl"}, {"series": "A molecule parts over two of the surface's atoms (the etchant: HCl; the proton's relay: none; the cation's halogens: F₅; the atoms to which its halves are drawn: a cation and O)", "what_changes": "the surface and its site", "here": "amorphous HfO₂ with 6.7 F per nm²; site 1, Hf and O"}], "method": {"slab": "The slab was cut from a glass that the learned potential PET-MAD-S 1.6 quenched from the melt, and that r²SCAN+rVV10 relaxed to zero stress. Its lower part is held, and carries three split water molecules. That potential placed the water, and annealed the slab, and r²SCAN+rVV10 then chose among several forms. The top's F atoms took the places of the hydroxyls from four split water molecules. For this record DFT relaxed all but the 49 held atoms of the slab's 97 (Hf₂₈H₆O₅₅F₈), in a periodic cell of 11.05 by 10.82 Å at 92° (1.19 nm²) that is 27.5 Å high.", "dft": "Plane-wave PAW DFT, with a cutoff of 570 eV (around which the plane waves fade out), the Γ point alone, Gaussian smearing of 0.01 eV and a dipole correction. Each gas is one molecule in a box, at the same cutoff. Structures were converged on r²SCAN+rVV10's own forces, to 0.03 eV/Å unless a doubt says otherwise, by our optimiser, in which a learned potential only chooses the next point. Each energy is then a single point with a search for lower electronic states, magnetic ones included. The values in HSE06-D3(BJ), rev-vdW-DF2, RPBE and ωB97M-V are such single points on r²SCAN+rVV10's structures, and not those methods' own minima or saddles. RPBE has no dispersion term, so can put a state that dispersion binds, as it does a large adsorbed molecule, far too high.", "search": "Paths were searched with the potential PET-MAD (PET-MAD-S 1.6, learned from r²SCAN without spin), with D3(BJ) added. From 2 choices of reacting atoms it relaxed 95 poses with the bonds half made, tried to climb from 3 of them to saddles, and drove the bonds from 10 other starts, and found 8 paths, repeats included. The choices were of these sorts: over two bonded atoms; over two atoms that aren't bonded. 5 of the lowest paths were then tried in DFT. The record gives one that runs downhill from the gas if there is one, and otherwise the lowest, preferring those without side reactions. Each saddle has a negative curvature in DFT, and was followed down on both sides. A lower path, or another reaction altogether, may exist. Any barrier between the gas and the path's start wasn't searched for in DFT. Beside those counts, a second search from 22 new starts, with another learned potential, offered DFT two further paths. DFT also relaxed 2 adsorbed forms that an earlier search had met on this surface, for this step or another. That gave the adsorbed complex.", "zero_point_terms": "They are harmonic, from the vibrations of 13 atoms at and around the reacting bonds, with all the others held.", "warnings": "The optimiser's points go through the program's interface for dynamics, which can warn of a trajectory's energy whenever the search jumps to an unrelated structure. A real change of electronic state at a given structure shows against its single point, and is then listed as a doubt."}, "known_errors": ["This sort of step hasn't been checked against measurements. Where 17 saddles from the same search were set against experiments, mostly for small molecules on silicon and metals, r²SCAN+rVV10's energy from the gas was off by 0.38 eV on average (70% of their mean size), and too low in 16.", "In a random 44 steps with a whole barrier, a harder search from another seed moved that by a mean 0.04 eV (3%), and lowered no highest saddle by over 0.05 eV, but in two it found only a barrier 0.3 or 0.5 eV (5 or 48%) higher. Of eight with a partial or stray path, it lowered one by 1.05 eV (75% of those barriers' mean). Of 11 with no barrier, it gave a saddle in one. ", "Energies are electronic ones, extrapolated to no smearing, with no zero-point, thermal or entropy terms and no spin–orbit coupling. They hold for this slab and coverage, and the slab's size wasn't varied for this case."], "doubts": ["This is one patch of 1.2 nm² of one glass, whose sites differ from each other and from other patches'."], "reacting_bonds": {"mechanism_searched": "The molecule's Cl goes to Hf. Its H is drawn towards O, but may end elsewhere.", "site_and_mechanism": "over two atoms that aren't bonded", "bonds_to_form": ["Hf55–Cl98"], "bonds_to_break": ["Cl98–H99"], "pairs_that_the_search_drew_together": ["O78–H99"]}, "outcome": "One saddle was found on the path.", "values": [{"quantity": "barrier", "definition": "The energy of the saddle less that of the adsorbed complex. The path itself starts 0.32 eV above the latter, and no barrier between those two was calculated.", "eV": {"r²SCAN+rVV10": 0.62, "HSE06-D3(BJ)": 0.68, "rev-vdW-DF2": 0.59, "RPBE": 0.63, "ωB97M-V": 0.56}, "agreement": "The slab's 4 methods with dispersion span 0.12 eV, or 19% of r²SCAN+rVV10's value.", "zero_point_term_to_add_eV": {"r²SCAN+rVV10": -0.04}}, {"quantity": "saddle's energy from the gas", "definition": "The energy of the saddle less that of the reactants apart. It's negative where the saddle lies below the gas's level.", "eV": {"r²SCAN+rVV10": -0.09, "HSE06-D3(BJ)": -0.03, "rev-vdW-DF2": 0.01, "RPBE": 0.45, "ωB97M-V": 0.01}, "agreement": "The slab's 4 methods with dispersion lie on both sides of zero, and span 0.10 eV. RPBE, without dispersion, has the opposite sign to r²SCAN+rVV10.", "zero_point_term_to_add_eV": {"r²SCAN+rVV10": 0.01}}, {"quantity": "reverse barrier", "definition": "The energy of the saddle less that of the path's end.", "eV": {"r²SCAN+rVV10": 0.25, "HSE06-D3(BJ)": 0.28, "rev-vdW-DF2": 0.2, "RPBE": 0.24, "ωB97M-V": 0.38}, "agreement": "The slab's 4 methods with dispersion span 0.18 eV, or 72% of r²SCAN+rVV10's value.", "zero_point_term_to_add_eV": {"r²SCAN+rVV10": -0.1}}, {"quantity": "adsorption energy", "definition": "The energy of the adsorbed complex less that of the reactants apart. It's negative where the gas binds, before it reacts. Only places near the reacting sites were searched.", "eV": {"r²SCAN+rVV10": -0.71, "HSE06-D3(BJ)": -0.7, "rev-vdW-DF2": -0.58, "RPBE": -0.18, "ωB97M-V": -0.56}, "agreement": "The slab's 4 methods with dispersion agree on the sign, and span 0.15 eV, or 21% of r²SCAN+rVV10's value. RPBE, without dispersion, has the same sign as r²SCAN+rVV10.", "zero_point_term_to_add_eV": {"r²SCAN+rVV10": 0.06}}, {"quantity": "reaction energy", "definition": "The energy of the path's end less that of the reactants apart. It's negative where the step releases energy. The product is the minimum in which this path ends, and may not be the lowest.", "eV": {"r²SCAN+rVV10": -0.34, "HSE06-D3(BJ)": -0.31, "rev-vdW-DF2": -0.19, "RPBE": 0.21, "ωB97M-V": -0.37}, "agreement": "The slab's 4 methods with dispersion agree on the sign, and span 0.18 eV, or 53% of r²SCAN+rVV10's value. RPBE, without dispersion, has the opposite sign to r²SCAN+rVV10.", "zero_point_term_to_add_eV": {"r²SCAN+rVV10": 0.12}}], "rate_constants": {"about": "log₁₀ of rates in s⁻¹ over one saddle at one site, by harmonic transition-state theory. Each takes its method's energies, and r²SCAN+rVV10's quantum vibrations of the atoms that the zero-point terms cover, with those under 50 cm⁻¹ raised to that. The spread is that of the methods with dispersion. It isn't the whole error, since tunnelling, other paths, anharmonic motion and the other atoms' entropy are left out. None is given where a barrier is too low for the theory, or from a molecule that the method binds by under 3kT. They haven't been checked against measurements, and aren't rates of growth or etching.", "tables": [{"of": "From the gas over the saddle. It's for a free site and an ideal gas at 1 Torr, and holds while adsorbed molecules mostly desorb again. None is given where they would mostly fill the site.", "rates": [{"celsius": 25, "log10_per_second": {"r²SCAN+rVV10": null, "HSE06-D3(BJ)": null, "rev-vdW-DF2": 2.1, "RPBE": -5.4, "ωB97M-V": 2.1}}, {"celsius": 250, "log10_per_second": {"r²SCAN+rVV10": 3.1, "HSE06-D3(BJ)": 2.5, "rev-vdW-DF2": 2.2, "RPBE": -2.2, "ωB97M-V": 2.2}, "spread_in_decades": 0.9}, {"celsius": 600, "log10_per_second": {"r²SCAN+rVV10": 2.9, "HSE06-D3(BJ)": 2.5, "rev-vdW-DF2": 2.3, "RPBE": -0.3, "ωB97M-V": 2.3}, "spread_in_decades": 0.6}]}, {"of": "From the adsorbed complex over the saddle. The molecule can desorb instead, so this doesn't rank gases by how readily they react.", "rates": [{"celsius": 25, "log10_per_second": {"r²SCAN+rVV10": 2.9, "HSE06-D3(BJ)": 1.9, "rev-vdW-DF2": 3.5, "RPBE": 2.7, "ωB97M-V": 3.8}, "spread_in_decades": 1.9}, {"celsius": 250, "log10_per_second": {"r²SCAN+rVV10": 7.2, "HSE06-D3(BJ)": 6.7, "rev-vdW-DF2": 7.5, "RPBE": null, "ωB97M-V": 7.8}, "spread_in_decades": 1.1}, {"celsius": 600, "log10_per_second": {"r²SCAN+rVV10": 9.5, "HSE06-D3(BJ)": 9.2, "rev-vdW-DF2": 9.7, "RPBE": null, "ωB97M-V": 9.9}, "spread_in_decades": 0.7}]}, {"of": "Backwards from the path's end over the saddle.", "rates": [{"celsius": 25, "log10_per_second": {"r²SCAN+rVV10": 10.0, "HSE06-D3(BJ)": 9.5, "rev-vdW-DF2": 10.9, "RPBE": 10.1, "ωB97M-V": 7.8}, "spread_in_decades": 3.1}, {"celsius": 250, "log10_per_second": {"r²SCAN+rVV10": 11.1, "HSE06-D3(BJ)": 10.8, "rev-vdW-DF2": 11.6, "RPBE": 11.1, "ωB97M-V": 9.8}, "spread_in_decades": 1.8}, {"celsius": 600, "log10_per_second": {"r²SCAN+rVV10": 11.6, "HSE06-D3(BJ)": 11.5, "rev-vdW-DF2": 11.9, "RPBE": 11.7, "ωB97M-V": 10.9}, "spread_in_decades": 1.0}]}]}, "states": {"about": "All of these are r²SCAN+rVV10's, unless a key names another method. An atom's number is its place in the cell, and a bonded neighbour is any atom within about 1.3 times the sum of the covalent radii, which at a saddle can be a mere contact. Energies count from the surface before the step, with any arriving gas far away. An imaginary wavenumber is from DFT's curvature along a direction that the optimiser's model gave, so its size is a lower limit. Stiff vibrations are the harmonic ones above 1300 cm⁻¹, of the atoms around the reacting bonds alone. A slab's gap and edges are those of the whole thin slab at its k-points, surface states and underside included, so they aren't the material's own. Where a molecule has no bound empty level, its LUMO is a state of its box. The dipole is the whole cell's, and is positive where its positive end is on top.", "in_order": [{"state": "the surface before the step", "is": "a minimum", "bonded_neighbours_Å": {"Hf55": "F97 1.89, F72 2.06, F96 2.09, F70 2.15, F94 2.16, O81 1.96", "O78": "Hf62 2.03, Hf79 2.15, Hf84 2.16"}, "bader_charges_e": {"Hf55": 2.81, "O78": -1.35}, "gap_eV": {"r²SCAN+rVV10": 4.34, "HSE06-D3(BJ)": 5.45}, "band_edges_from_the_vacuum_eV": {"r²SCAN+rVV10": {"highest_filled": -7.09, "lowest_empty": -2.74}, "HSE06-D3(BJ)": {"highest_filled": -7.78, "lowest_empty": -2.34}}, "dipole_e_Å": -0.4}, {"state": "the arriving gas", "is": "a molecule of HCl", "lengths_Å": {"Cl98–H99": 1.28}, "stiff_vibrations_per_cm": [2973], "bonded_neighbours_Å": {"Cl98": "H99 1.28", "H99": "Cl98 1.28"}, "bader_charges_e": {"Cl98": -0.29, "H99": 0.29}, "homo_lumo_gap_eV": {"r²SCAN+rVV10": 7.77, "HSE06-D3(BJ)": 8.29}}, {"state": "the adsorbed complex", "is": "a minimum off the path, the lowest that was found with the gas whole, which may lie at another site", "energy_eV": -0.71, "lengths_Å": {"Cl98–H99": 1.39, "Cl98–Hf74": 2.68, "H99–F77": 1.36}, "stiff_vibrations_per_cm": [1710], "bonded_neighbours_Å": {"Hf74": "O51 1.96, O66 2.04, O58 2.04, F72 2.19, F82 2.20, F95 2.22, Cl98 2.68", "F77": "Hf73 2.02", "Cl98": "H99 1.39, Hf74 2.68", "H99": "Cl98 1.39"}, "bader_charges_e": {"Hf74": 2.74, "F77": -0.75, "Cl98": -0.49, "H99": 0.51, "sum over the atoms from the gas": 0.02}, "gap_eV": {"r²SCAN+rVV10": 4.38, "HSE06-D3(BJ)": 5.48}, "dipole_e_Å": -0.49, "other_bonds_since_the_reactants": "Hf74–Cl98 formed, and Hf74–F77 parted"}, {"state": "the path's start", "is": "a minimum", "energy_eV": -0.4, "lengths_Å": {"Hf55–Cl98": 5.51, "Cl98–H99": 1.32, "O78–H99": 1.73}}, {"state": "the saddle", "is": "a saddle", "energy_eV": -0.09, "lengths_Å": {"Hf55–Cl98": 2.87, "Cl98–H99": 1.43, "O78–H99": 1.41}, "angles_deg": {"H99–Cl98–Hf55": 94}, "imaginary_wavenumber_per_cm": 172, "bonded_neighbours_Å": {"Hf55": "F97 1.90, F72 2.07, F96 2.10, F70 2.15, F94 2.16, O81 2.04, Cl98 2.87", "O78": "Hf62 2.07, Hf79 2.21, Hf84 2.30", "Cl98": "H99 1.43, Hf55 2.87", "H99": "Cl98 1.43"}, "bader_charges_e": {"Hf55": 2.83, "O78": -1.35, "Cl98": -0.51, "H99": 0.47, "sum over the atoms from the gas": -0.04}, "gap_eV": {"r²SCAN+rVV10": 4.37, "HSE06-D3(BJ)": 5.48}, "dipole_e_Å": -0.61}, {"state": "the path's end", "is": "a minimum", "energy_eV": -0.34, "lengths_Å": {"Hf55–Cl98": 2.49, "Cl98–H99": 2.18, "O78–H99": 0.99}, "stiff_vibrations_per_cm": [3271], "bonded_neighbours_Å": {"Hf55": "F97 1.90, F72 2.10, F96 2.17, F94 2.21, F70 2.21, O81 2.10, Cl98 2.49", "O78": "H99 0.99, Hf62 2.13, Hf79 2.30, Hf84 2.44", "Cl98": "Hf55 2.49", "H99": "O78 0.99"}, "bader_charges_e": {"Hf55": 2.81, "O78": -1.38, "Cl98": -0.68, "H99": 0.63, "sum over the atoms from the gas": -0.05}, "gap_eV": {"r²SCAN+rVV10": 4.36, "HSE06-D3(BJ)": 5.47}, "dipole_e_Å": -0.8}]}, "structures": {"about": "Positions in Å of the reacting groups and the atoms that hold them, with the vacuum along +z. The minima and saddles are r²SCAN+rVV10's. The slab is periodic in its plane, so two bonded atoms may be printed a cell apart.", "the path's start": "Hf55 4.64 5.48 16.77; Hf62 -0.76 5.11 14.61; F70 6.78 5.53 16.89; F72 5.23 3.50 16.78; O78 0.88 5.02 15.88; Hf79 1.94 3.28 15.12; O81 3.33 5.16 15.36; Hf84 1.92 6.86 15.40; F94 3.18 7.04 17.04; F96 5.48 7.12 15.78; F97 4.21 5.25 18.60; Cl98 -1.22 3.79 17.53; H99 -0.11 4.42 17.16", "the saddle": "Hf55 4.60 5.55 16.94; Hf62 -0.74 5.12 14.61; F70 6.74 5.39 16.78; F72 5.05 3.53 16.99; O78 0.81 4.98 15.97; Hf79 1.94 3.28 15.12; O81 3.26 5.20 15.44; Hf84 1.96 6.89 15.39; F94 3.23 7.23 16.99; F96 5.48 7.08 15.80; F97 4.93 6.02 18.75; Cl98 2.22 4.89 18.41; H99 1.37 4.92 17.25", "the path's end": "Hf55 4.54 5.50 17.04; Hf62 -0.78 5.12 14.61; F70 6.72 5.31 16.72; F72 5.08 3.47 17.01; O78 0.75 4.96 16.09; Hf79 1.98 3.26 15.14; O81 3.21 5.21 15.44; Hf84 2.02 6.93 15.38; F94 3.20 7.25 16.99; F96 5.44 7.02 15.77; F97 5.23 6.41 18.57; Cl98 2.63 4.83 18.49; H99 1.01 4.96 17.04"}, "run_times": ["search for the step's paths with the learned potential PET-MAD and D3(BJ) (99 atoms): 1,942 s on 16 vCPUs (AMD EPYC).", "starts for a second search with the learned potential PET-MAD and D3(BJ) (99 atoms): 297 s on 8 vCPUs (AMD EPYC).", "searches for saddles and their ends with a learned potential, and not DFT (99 atoms): 87 s on one shared H100.", "single points on a second search's paths with the learned potential PET-MAD and D3(BJ) (99 atoms): 69 s on 4 vCPUs (Intel Xeon).", "r²SCAN+rVV10 relaxation, with the learned potential PET-MAD choosing the steps, 7 runs (97 to 99 atoms): 46 to 295 s each on 16 vCPUs (AMD EPYC, AMD EPYC 9755).", "r²SCAN+rVV10 single point, with a search for lower electronic states, 10 runs (97 to 99 atoms): 142 to 294 s each on 16 vCPUs (AMD EPYC, AMD EPYC 9755, Intel Xeon).", "r²SCAN+rVV10 relaxation of a molecule in the DFT code, with the learned potential PET-MAD choosing the steps (2 atoms): 14 s on 8 vCPUs (AMD EPYC).", "r²SCAN+rVV10 single point of a molecule in the DFT code, with a search for lower electronic states (2 atoms): 14 s on 8 vCPUs (AMD EPYC).", "r²SCAN+rVV10 search for saddles and their ends in the DFT code, with the learned potential PET-MAD choosing the steps (99 atoms): 1,323 s on 16 vCPUs (AMD EPYC).", "search for the lowest product with the learned potential PET-MAD and D3(BJ) (99 atoms): 360 s on 16 vCPUs (AMD EPYC).", "rev-vdW-DF2 single point of a molecule in the DFT code, with a search for lower electronic states (2 atoms): 11 s on 8 vCPUs (AMD EPYC).", "RPBE single point of a molecule in the DFT code, with a search for lower electronic states (2 atoms): 6 s on 8 vCPUs (AMD EPYC).", "HSE06-D3(BJ) single point of a molecule in the DFT code, with a search for lower electronic states (2 atoms): 11 s on 8 vCPUs (AMD EPYC).", "ωB97M-V single point of a molecule in the DFT code, with a search for lower electronic states (2 atoms): 27 s on 8 vCPUs (AMD EPYC).", "rev-vdW-DF2 single point, with a search for lower electronic states (97 atoms): 52 s on 16 vCPUs (AMD EPYC).", "RPBE single point, with a search for lower electronic states (97 atoms): 70 s on 16 vCPUs (Intel Xeon).", "HSE06-D3(BJ) single point, with a search for lower electronic states (97 atoms): 23 s on one H200.", "ωB97M-V single point, with a search for lower electronic states (97 atoms): 41 s on one H200.", "rev-vdW-DF2 single points on 3 structures in the DFT code, with a search for lower electronic states (99 atoms): 348 s on 16 vCPUs (AMD EPYC 9755).", "RPBE single points on 3 structures in the DFT code, with a search for lower electronic states (99 atoms): 221 s on 16 vCPUs (AMD EPYC 9755).", "HSE06-D3(BJ) single points on 3 structures in the DFT code, with a search for lower electronic states (99 atoms): 60 s on one H100.", "ωB97M-V single points on 3 structures in the DFT code, with a search for lower electronic states (99 atoms): 156 s on one H100.", "r²SCAN+rVV10 force constants by finite differences in the DFT code, 4 runs (97 to 99 atoms): 725 to 1,894 s each on 16 vCPUs (AMD EPYC, AMD EPYC 9755).", "r²SCAN+rVV10 force constants by finite differences in the DFT code (2 atoms): 23 s on 8 vCPUs (AMD EPYC)."]}